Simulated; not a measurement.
{"series": "Core levels after a step on several surfaces: first SnMe(NMe₂)₃ binds at X–H and loses NMe₂ as HNMe₂; and in this step H₂O replaces the grafted group's NMe₂ with OH, releasing HNMe₂", "what_changes": "the surface", "about": "These values are gathered from the members' own records, and the series may have further members that aren't given here. A pair of members is compared in the methods that have both. The methods disagree on it if two put it in opposite orders, each by more than any stated margin, and it's otherwise too close to tell if one is within that margin. Signs are counted likewise. A percentage is null where the mean size is within the margin. Agreement between methods doesn't show that they're right.", "quantities": [{"quantity": "Sn 3d5/2 binding energy from the clean face's vacuum level, in eV", "methods_and_checks": ["Plane-wave PAW DFT in VASP 6.6.1, as the difference of total energies with and without a core hole, corrected on a surface for the hole's periodic images. Each functional takes the same structure, which r²SCAN+rVV10 in our DFT code relaxed, mostly from a learned potential's proposal. Each element's binding energies are tied to one measured line, so the functionals' agreement on their size shows little, and it's their changes between members that test them. The runs have a frozen core, and on our test molecules r²SCAN's 2p shifts of Al, Si, P and S were on average 6 to 7% larger than all-electron PySCF's, by up to 0.6 eV, and some metals' were off by as large a share or more. A small shift whose initial- and final-state parts nearly cancel can be off by a larger one. A member with unlike atoms of an element gives the sort that its note names. Unless the quantity names an element, that atom can be of another element from one member to the next, as the one that binds comes first. Outside metals each face has its own zero, its vacuum level, so a change of binding energy between faces includes that of their potentials, and spectra wouldn't show it as it stands. Members can differ in their site and coverage, and their own records have the known errors."], "members": [{"member": "amorphous InGaZnO₄ with 6.9 OH per nm²", "note": "3d5/2 of Sn in C3H10NOSn, bonded to O, C and N, and to 2 O of the surface; its sort is unchecked against measurements", "r²SCAN": 491.63, "HSE06": 491.77, "PBEsol": 491.38}, {"member": "hydroxylated wurtzite ZnO(0001), with 5.6 bridging OH per nm²", "note": "3d5/2 of Sn in C3H10NOSn, bonded to O, C and N, and to 2 O of the surface; its own record has a doubt; its sort is unchecked against measurements", "r²SCAN": 489.47, "HSE06": 489.53, "PBEsol": 489.32}], "agreement": {"margin": 0.1, "all methods": {"on_each_member's_sign": {"agree": 2, "disagree": 0}, "on_each_pair's_order": {"agree": 1, "disagree": 0}}, "HSE06 against r²SCAN": {"on_each_member's_sign": {"agree": 2, "disagree": 0}, "on_each_pair's_order": {"agree": 1, "disagree": 0}, "mean_difference": 0.1, "mean_absolute_difference_as_percent_of_the_mean_size": 0.0, "mean_absolute_difference_in_changes_between_members_as_percent_of_their_mean_size": 3.7}, "PBEsol against r²SCAN": {"on_each_member's_sign": {"agree": 2, "disagree": 0}, "on_each_pair's_order": {"agree": 1, "disagree": 0}, "mean_difference": -0.2, "mean_absolute_difference_as_percent_of_the_mean_size": 0.0, "mean_absolute_difference_in_changes_between_members_as_percent_of_their_mean_size": 4.6}}}, {"quantity": "O 1s binding energy from the clean face's vacuum level, in eV", "methods_and_checks": ["Plane-wave PAW DFT in VASP 6.6.1, as the difference of total energies with and without a core hole, corrected on a surface for the hole's periodic images. Each functional takes the same structure, which r²SCAN+rVV10 in our DFT code relaxed, mostly from a learned potential's proposal. Each element's binding energies are tied to one measured line, so the functionals' agreement on their size shows little, and it's their changes between members that test them. The runs have a frozen core, and on our test molecules r²SCAN's 2p shifts of Al, Si, P and S were on average 6 to 7% larger than all-electron PySCF's, by up to 0.6 eV, and some metals' were off by as large a share or more. A small shift whose initial- and final-state parts nearly cancel can be off by a larger one. A member with unlike atoms of an element gives the sort that its note names. Unless the quantity names an element, that atom can be of another element from one member to the next, as the one that binds comes first. Outside metals each face has its own zero, its vacuum level, so a change of binding energy between faces includes that of their potentials, and spectra wouldn't show it as it stands. Members can differ in their site and coverage, and their own records have the known errors."], "members": [{"member": "amorphous InGaZnO₄ with 6.9 OH per nm²", "note": "1s of O in C3H10NOSn, bonded to H and Sn, and to Ga of the surface; its sort is unchecked against measurements", "r²SCAN": 536.41, "HSE06": 536.43, "PBEsol": 536.34}, {"member": "hydroxylated wurtzite ZnO(0001), with 5.6 bridging OH per nm²", "note": "1s of O in C3H10NOSn, bonded to H and Sn, and to Zn of the surface; its own record has a doubt; its sort is unchecked against measurements", "r²SCAN": 534.66, "HSE06": 534.59, "PBEsol": 534.67}], "agreement": {"margin": 0.1, "all methods": {"on_each_member's_sign": {"agree": 2, "disagree": 0}, "on_each_pair's_order": {"agree": 1, "disagree": 0}}, "HSE06 against r²SCAN": {"on_each_member's_sign": {"agree": 2, "disagree": 0}, "on_each_pair's_order": {"agree": 1, "disagree": 0}, "mean_difference": -0.025, "mean_absolute_difference_as_percent_of_the_mean_size": 0.0, "mean_absolute_difference_in_changes_between_members_as_percent_of_their_mean_size": 5.1}, "PBEsol against r²SCAN": {"on_each_member's_sign": {"agree": 2, "disagree": 0}, "on_each_pair's_order": {"agree": 1, "disagree": 0}, "mean_difference": -0.03, "mean_absolute_difference_as_percent_of_the_mean_size": 0.0, "mean_absolute_difference_in_changes_between_members_as_percent_of_their_mean_size": 4.6}}}, {"quantity": "N 1s binding energy from the clean face's vacuum level, in eV", "methods_and_checks": ["Plane-wave PAW DFT in VASP 6.6.1, as the difference of total energies with and without a core hole, corrected on a surface for the hole's periodic images. Each functional takes the same structure, which r²SCAN+rVV10 in our DFT code relaxed, mostly from a learned potential's proposal. Each element's binding energies are tied to one measured line, so the functionals' agreement on their size shows little, and it's their changes between members that test them. The runs have a frozen core, and on our test molecules r²SCAN's 2p shifts of Al, Si, P and S were on average 6 to 7% larger than all-electron PySCF's, by up to 0.6 eV, and some metals' were off by as large a share or more. A small shift whose initial- and final-state parts nearly cancel can be off by a larger one. A member with unlike atoms of an element gives the sort that its note names. Unless the quantity names an element, that atom can be of another element from one member to the next, as the one that binds comes first. Outside metals each face has its own zero, its vacuum level, so a change of binding energy between faces includes that of their potentials, and spectra wouldn't show it as it stands. Members can differ in their site and coverage, and their own records have the known errors."], "members": [{"member": "amorphous InGaZnO₄ with 6.9 OH per nm²", "note": "1s of N in C3H10NOSn, bonded to 2 C and Sn, and to Ga of the surface; its sort is unchecked against measurements", "r²SCAN": 403.93, "HSE06": 404.04, "PBEsol": 404.03}, {"member": "hydroxylated wurtzite ZnO(0001), with 5.6 bridging OH per nm²", "note": "1s of N in C3H10NOSn, bonded to 2 C and Sn, and to Zn of the surface; its own record has a doubt; its sort is unchecked against measurements", "r²SCAN": 401.77, "HSE06": 401.8, "PBEsol": 401.95}], "agreement": {"margin": 0.1, "all methods": {"on_each_member's_sign": {"agree": 2, "disagree": 0}, "on_each_pair's_order": {"agree": 1, "disagree": 0}}, "HSE06 against r²SCAN": {"on_each_member's_sign": {"agree": 2, "disagree": 0}, "on_each_pair's_order": {"agree": 1, "disagree": 0}, "mean_difference": 0.07, "mean_absolute_difference_as_percent_of_the_mean_size": 0.0, "mean_absolute_difference_in_changes_between_members_as_percent_of_their_mean_size": 3.7}, "PBEsol against r²SCAN": {"on_each_member's_sign": {"agree": 2, "disagree": 0}, "on_each_pair's_order": {"agree": 1, "disagree": 0}, "mean_difference": 0.14, "mean_absolute_difference_as_percent_of_the_mean_size": 0.0, "mean_absolute_difference_in_changes_between_members_as_percent_of_their_mean_size": 3.7}}}, {"quantity": "C 1s binding energy from the clean face's vacuum level, in eV", "methods_and_checks": ["Plane-wave PAW DFT in VASP 6.6.1, as the difference of total energies with and without a core hole, corrected on a surface for the hole's periodic images. Each functional takes the same structure, which r²SCAN+rVV10 in our DFT code relaxed, mostly from a learned potential's proposal. Each element's binding energies are tied to one measured line, so the functionals' agreement on their size shows little, and it's their changes between members that test them. The runs have a frozen core, and on our test molecules r²SCAN's 2p shifts of Al, Si, P and S were on average 6 to 7% larger than all-electron PySCF's, by up to 0.6 eV, and some metals' were off by as large a share or more. A small shift whose initial- and final-state parts nearly cancel can be off by a larger one. A member with unlike atoms of an element gives the sort that its note names. Unless the quantity names an element, that atom can be of another element from one member to the next, as the one that binds comes first. Outside metals each face has its own zero, its vacuum level, so a change of binding energy between faces includes that of their potentials, and spectra wouldn't show it as it stands. Members can differ in their site and coverage, and their own records have the known errors."], "members": [{"member": "amorphous InGaZnO₄ with 6.9 OH per nm²", "note": "1s of C in C3H10NOSn, bonded to 3 H and N; its sort is unchecked against measurements", "r²SCAN": 290.67, "HSE06": 290.73, "PBEsol": 290.57}, {"member": "hydroxylated wurtzite ZnO(0001), with 5.6 bridging OH per nm²", "note": "1s of C in C3H10NOSn, bonded to 3 H and N; its own record has a doubt; its sort is unchecked against measurements", "r²SCAN": 288.96, "HSE06": 288.98, "PBEsol": 288.91}], "agreement": {"margin": 0.1, "all methods": {"on_each_member's_sign": {"agree": 2, "disagree": 0}, "on_each_pair's_order": {"agree": 1, "disagree": 0}}, "HSE06 against r²SCAN": {"on_each_member's_sign": {"agree": 2, "disagree": 0}, "on_each_pair's_order": {"agree": 1, "disagree": 0}, "mean_difference": 0.04, "mean_absolute_difference_as_percent_of_the_mean_size": 0.0, "mean_absolute_difference_in_changes_between_members_as_percent_of_their_mean_size": 2.3}, "PBEsol against r²SCAN": {"on_each_member's_sign": {"agree": 2, "disagree": 0}, "on_each_pair's_order": {"agree": 1, "disagree": 0}, "mean_difference": -0.075, "mean_absolute_difference_as_percent_of_the_mean_size": 0.0, "mean_absolute_difference_in_changes_between_members_as_percent_of_their_mean_size": 2.9}}}, {"quantity": "shift from the substrate's own line, of a surface atom that the species has changed, in eV", "methods_and_checks": ["Plane-wave PAW DFT in VASP 6.6.1, as the difference of total energies with and without a core hole, corrected on a surface for the hole's periodic images. Each functional takes the same structure, which r²SCAN+rVV10 in our DFT code relaxed, mostly from a learned potential's proposal. Each element's binding energies are tied to one measured line, so the functionals' agreement on their size shows little, and it's their changes between members that test them. The runs have a frozen core, and on our test molecules r²SCAN's 2p shifts of Al, Si, P and S were on average 6 to 7% larger than all-electron PySCF's, by up to 0.6 eV, and some metals' were off by as large a share or more. A small shift whose initial- and final-state parts nearly cancel can be off by a larger one. A member with unlike atoms of an element gives the sort that its note names. Unless the quantity names an element, that atom can be of another element from one member to the next, as the one that binds comes first. Outside metals each face has its own zero, its vacuum level, so a change of binding energy between faces includes that of their potentials, and spectra wouldn't show it as it stands. Members can differ in their site and coverage, and their own records have the known errors."], "members": [{"member": "amorphous InGaZnO₄ with 6.9 OH per nm²", "note": "1s of surface O bonded to Zn and Ga, and to Sn of the species; its sort is unchecked against measurements", "r²SCAN": 0.41, "HSE06": 0.42, "PBEsol": 0.43}, {"member": "hydroxylated wurtzite ZnO(0001), with 5.6 bridging OH per nm²", "note": "1s of surface O bonded to Zn, and to Sn of the species; its own record has a doubt; its sort is unchecked against measurements. Its polar slab has a field that, by a PBEsol test of one ending, lowers the top's lines against the substrate's own by roughly 0.2 eV, which can be most of a shift.", "r²SCAN": -1.2, "HSE06": -1.15, "PBEsol": -1.23}], "agreement": {"margin": 0.1, "all methods": {"on_each_member's_sign": {"agree": 2, "disagree": 0}, "on_each_pair's_order": {"agree": 1, "disagree": 0}}, "HSE06 against r²SCAN": {"on_each_member's_sign": {"agree": 2, "disagree": 0}, "on_each_pair's_order": {"agree": 1, "disagree": 0}, "mean_difference": 0.03, "mean_absolute_difference_as_percent_of_the_mean_size": 3.7, "mean_absolute_difference_in_changes_between_members_as_percent_of_their_mean_size": 2.5}, "PBEsol against r²SCAN": {"on_each_member's_sign": {"agree": 2, "disagree": 0}, "on_each_pair's_order": {"agree": 1, "disagree": 0}, "mean_difference": -0.005, "mean_absolute_difference_as_percent_of_the_mean_size": 3.1, "mean_absolute_difference_in_changes_between_members_as_percent_of_their_mean_size": 3.1}}}]}